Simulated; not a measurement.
{"formula": "Cs3CdH5", "space_group": "I4/mcm", "property": "Seebeck coefficient against doping and temperature", "of": {"carriers": "electrons"}, "method": {"name": "Boltzmann equation at a constant relaxation time, on r²SCAN's bands with spin–orbit coupling", "program": "The DFT code and BoltzTraP2 26.3.1", "known_error": "In our only tests with gaps over 1 eV in r²SCAN, on three oxides and TiCoSb, whose gaps reach 2.2 eV, it fell short of all 14 measured coefficients, typically by a third."}, "notes": ["BoltzTraP2 interpolated the bands from 95 k-points that symmetry leaves distinct, and misses further points near the edges by about 2 meV.", "Each mass is that of one parabolic band with as many electrons and the same conductivity or Seebeck coefficient.", "The values without an axis are for grains of all orientations side by side.", "While one sign of carrier conducts, the coefficient depends on how the relaxation time changes with energy, and not on its length. The second set of values has scattering in proportion to the density of states, which in doped crystals missed measurements by more, nearly always falling short, and sometimes had the wrong sign.", "The highest power factor is sought among the dopings of 10¹⁷ to 10²¹ per cm³ that give the coefficient the carriers' own sign, and leave the Fermi level within 0.5 eV of the gap.", "Doping only moves the Fermi level in the static crystal's bands, which is crude at 10²¹ per cm³. Phonon drag and polarons are left out, and whether the crystal can be so doped or so heated isn't calculated.", "The remaining notes are on the crystal's structure and ground state.", "The gap in r²SCAN is typically 20 to 30% too narrow, by our tests."], "values": {"net_doping_per_cm3": [1e+18, 1e+19, 1e+20, 1e+21], "seebeck_coefficient_microvolt_per_K": {"300 K": [-575, -378, -188, -51], "600 K": [-659, -461, -266, -97], "900 K": [-708, -510, -314, -133]}, "seebeck_coefficient_with_scattering_by_density_of_states_microvolt_per_K": {"300 K": [-533, -339, -167, -25], "600 K": [-624, -427, -233, -56], "900 K": [-665, -467, -270, -83]}, "seebeck_coefficient_by_axis_microvolt_per_K": {"a": {"300 K": [-571, -374, -190, -57], "600 K": [-669, -471, -277, -106], "900 K": [-721, -523, -326, -142]}, "c": {"300 K": [-579, -381, -185, -43], "600 K": [-648, -450, -254, -85], "900 K": [-694, -496, -299, -120]}}, "conductivity_over_relaxation_time_1e18_per_ohm_m_s": {"300 K": [0.032, 0.32, 3.1, 33], "600 K": [0.031, 0.31, 3.1, 32], "900 K": [0.031, 0.31, 3.1, 31]}, "conductivity_over_relaxation_time_by_axis_1e18_per_ohm_m_s": {"a": {"300 K": [0.024, 0.23, 2.2, 28], "600 K": [0.024, 0.24, 2.4, 28], "900 K": [0.025, 0.25, 2.5, 27]}, "c": {"300 K": [0.049, 0.49, 4.8, 43], "600 K": [0.046, 0.46, 4.6, 41], "900 K": [0.043, 0.43, 4.3, 39]}}, "fermi_level_above_the_conduction_band_bottom_eV": {"300 K": [-0.11, -0.05, 0.02, 0.21], "600 K": [-0.27, -0.15, -0.02, 0.19], "900 K": [-0.45, -0.27, -0.08, 0.17]}, "conductivity_mass_in_electron_masses": {"300 K": [0.88, 0.88, 0.92, 0.87], "600 K": [0.9, 0.9, 0.9, 0.88], "900 K": [0.9, 0.9, 0.9, 0.91]}, "seebeck_mass_in_electron_masses": {"300 K": [1.9, 1.9, 1.9, 1.7], "600 K": [1.8, 1.8, 1.8, 1.7], "900 K": [1.8, 1.8, 1.8, 1.7]}, "highest_power_factor_over_relaxation_time_1e10_W_per_m_K2_s": {"300 K": 11, "600 K": 31, "900 K": 55}, "doping_at_that_power_factor_per_cm3": {"300 K": 2e+20, "600 K": 6e+20, "900 K": 9e+20}, "seebeck_coefficient_at_that_power_factor_microvolt_per_K": {"300 K": -137, "600 K": -130, "900 K": -141}, "gap_of_these_bands_eV": 3.06}, "structure": {"cell": {"a": 8.376, "c": 12.7}, "sites": [["Cs", "4a", 0, 0, 0.25], ["Cs", "8h", 0.1797, 0.6797, 0], ["Cd", "4b", 0, 0.5, 0.25], ["H", "4c", 0, 0, 0], ["H", "16l", 0.1243, 0.6243, 0.3365]], "relaxed_in": "r²SCAN", "starting_structure": "a calculated one from the Materials Project"}, "ground_state": {"method": "r²SCAN", "program": "dft", "energy_above_hull_meV_per_atom": 0, "magnetic_order": "none"}, "notes_on_the_results": {"notes": ["The bands have a gap of 3.06 eV, against a gap of 3.06 eV without spin–orbit coupling.", "Within 0.3 eV of their bottom, the conduction bands have minima at Γ (one valley), at a point near k = (0.23, 0, 0) (one valley, 0.01 eV higher), at a point near k = (0.12, 0, 0.02) (4 valleys, 0.08 eV higher), at Γ (one valley, 0.17 eV higher) and further off at other points. Here k is in the reciprocal axes of the conventional cell. Valleys with a barrier of under 15 meV between them count as one."]}, "run_times": {"this_property": ["r²SCAN+SOC single point with band energies, 3 runs (18 atoms, 3×3×3 k-mesh): from 16 s (bands at 18 k-points) to 31 s (bands at 54 k-points) on 16 vCPUs (AMD EPYC), summing to 71 s.", "BoltzTraP2, band interpolation and Boltzmann transport (18 atoms, 9 bands, 95 irreducible k-points): 5 s on 4 vCPUs (AMD EPYC).", "BoltzTraP2, band interpolation and search for valleys (18 atoms, 9 bands, 95 irreducible k-points): 3 s on 4 vCPUs (AMD EPYC).", "Together these used 19 vCPU-minutes."]}}